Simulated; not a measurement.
{"formula": "TiP2O7", "space_group": "Pa-3", "property": "phonon spectrum", "method": {"name": "harmonic phonons by finite displacements in r²SCAN", "program": "Our DFT code for the forces and phonopy 4.13 for the interpolation, with our own scripts for the force constants and sums", "known_error": "In our tests of r²SCAN, 11 of 136 crystals with a measured structure had an imaginary mode, and in 7 crystals whose lowest mode was at 20i to 73i cm⁻¹, VASP's lay within 9 cm⁻¹ of it."}, "notes": ["The force constants are from frozen waves at 4 distinct wavevectors, on a superlattice that is at least 16 Å across.", "The LO–TO splitting is from Born charges and ε∞ found by perturbation theory in our DFT code with r²SCAN.", "The zone's boundary is listed only where a wave doubles the cell.", "The dispersion's lines are in the reciprocal axes of the conventional cell, and run from Γ up to the wave that doubles the primitive cell. A point with * is interpolated, which is least sure for the lowest branches, and can make a real mode imaginary. At ζ = 0 the longitudinal modes have their shift for that direction. Only the lowest and the highest modes are listed, and … stands for the rest.", "A negative frequency is an imaginary one.", "The remaining notes are on the crystal's structure and ground state.", "A real form can lie above another if it is made at high pressure or temperature. DFT can also misrank two forms, as r²SCAN puts rutile above anatase, and hcp Co above bcc.", "In a wide-gap oxide of Ti, V, Nb, Ta, Mo or W, the gap in r²SCAN is typically 0 to 15% below the measured edge of absorption, by our tests."], "caution": "Some of these results are doubtful; see the notes after them.", "structure": {"cell": {"a": 8.142}, "sites": [["Ti", "4a", 0, 0, 0], ["P", "8c", 0.3883, 0.3883, 0.3883], ["O", "4b", 0.5, 0.5, 0.5], ["O", "24d", 0.0583, 0.7129, 0.4147]], "relaxed_in": "r²SCAN", "starting_structure": "a calculated one from the Materials Project"}, "values": {"has_imaginary_modes": true, "most_imaginary_frequency_cm-1": -94, "most_imaginary_at": "R", "highest_frequency_cm-1": 1297, "optical_frequencies_at_gamma_cm-1": [6, 6, 39, 39, 39, 68, 68, 68, 82, 84, 84, 84, 126, 126, 126, 138, 166, 166, 190, 190, 190, 199, 199, 199, 218, 218, 218, 233, 247, 247, 274, 274, 274, 277, 277, 277, 282, 282, 290, 290, 290, 290, 290, 290, 314, 318, 318, 330, 330, 330, 350, 373, 373, 373, 375, 375, 375, 380, 380, 380, 388, 388, 388, 397, 397, 536, 542, 542, 547, 547, 547, 551, 551, 551, 553, 553, 553, 584, 584, 584, 593, 593, 610, 610, 610, 703, 714, 714, 714, 985, 985, 985, 992, 1061, 1061, 1064, 1064, 1064, 1072, 1072, 1072, 1073, 1073, 1082, 1082, 1082, 1148, 1148, 1148, 1173, 1178, 1178, 1178, 1189, 1295, 1295, 1295], "frequencies_at_zone_boundary_cm-1": {"R": [-94, -94, -94, -94, 82, 82, 82, 82, 97, 97, 97, 97, 110, 110, 110, 110, 131, 131, 131, 131, 205, 205, 205, 205, 218, 218, 218, 218, 222, 222, 222, 222, 260, 260, 260, 260, 275, 275, 275, 275, 302, 302, 302, 302, 315, 315, 315, 315, 330, 330, 330, 330, 346, 346, 346, 346, 378, 378, 378, 378, 403, 403, 403, 403, 437, 437, 437, 437, 503, 503, 503, 503, 546, 546, 546, 546, 577, 577, 577, 577, 583, 583, 583, 583, 584, 584, 584, 584, 724, 724, 724, 724, 998, 998, 998, 998, 1065, 1065, 1065, 1065, 1071, 1071, 1071, 1071, 1077, 1077, 1077, 1077, 1160, 1160, 1160, 1160, 1169, 1169, 1169, 1169, 1296, 1296, 1296, 1296], "M": [-70, -70, -70, -70, -45, -45, -45, -45, 89, 89, 89, 89, 142, 142, 142, 142, 150, 150, 150, 150, 192, 192, 192, 192, 203, 203, 203, 203, 241, 241, 241, 241, 257, 257, 257, 257, 267, 267, 267, 267, 304, 304, 304, 304, 318, 318, 318, 318, 330, 330, 330, 330, 351, 351, 351, 351, 377, 377, 377, 377, 393, 393, 393, 393, 411, 411, 411, 411, 512, 512, 512, 512, 562, 562, 562, 562, 570, 570, 570, 570, 580, 580, 580, 580, 598, 598, 598, 598, 719, 719, 719, 719, 995, 995, 995, 995, 1066, 1066, 1066, 1066, 1069, 1069, 1069, 1069, 1076, 1076, 1076, 1076, 1155, 1155, 1155, 1155, 1176, 1176, 1176, 1176, 1295, 1295, 1295, 1295], "X": [-60, -60, -52, -52, 44, 44, 46, 46, 76, 76, 94, 94, 94, 94, 133, 133, 139, 139, 154, 154, 159, 159, 196, 196, 203, 203, 216, 216, 235, 235, 244, 244, 258, 258, 269, 269, 275, 275, 278, 278, 295, 295, 296, 296, 317, 317, 322, 322, 330, 330, 332, 332, 342, 342, 349, 349, 365, 365, 380, 380, 387, 387, 391, 391, 398, 398, 401, 401, 515, 515, 544, 544, 548, 548, 552, 552, 574, 574, 578, 578, 584, 584, 586, 586, 600, 600, 600, 600, 713, 713, 717, 717, 992, 992, 992, 992, 1062, 1062, 1067, 1067, 1067, 1067, 1072, 1072, 1073, 1073, 1081, 1081, 1149, 1149, 1159, 1159, 1173, 1173, 1184, 1184, 1291, 1291, 1296, 1296]}, "dispersion_cm-1": {"(ζ, 0, 0)": {"ζ = 0": [0, 0, 0, 6, 6, 39, 39, 40, 68, 68, 69, 82, 84, 84, 84, 126, 126, 127, 138, 166, 166, 190, 190, 191, 199, 199, 199, "…", 1175, 1178, 1178, 1189, 1285, 1295, 1295, 1295], "ζ = 1/4*": [-60, -51, -26, 26, 27, 44, 50, 51, 52, 61, 70, 93, 101, 112, 116, "…", 1188, 1287, 1294, 1296, 1296], "ζ = 3/8*": [-66, -54, -49, -36, 32, 43, 45, 56, 70, 72, 74, 96, 107, 107, 127, "…", 1186, 1289, 1292, 1296, 1296], "ζ = 1/2": [-60, -60, -52, -52, 44, 44, 46, 46, 76, 76, 94, 94, 94, 94, 133, 133, 139, 139, 154, 154, 159, 159, 196, 196, 203, 203, 216, 216, 235, 235, "…", 1159, 1159, 1173, 1173, 1184, 1184, 1291, 1291, 1297, 1297]}, "(ζ, ζ, 0)": {"ζ = 0": [0, 0, 0, 6, 6, 39, 39, 40, 68, 68, 69, 82, 84, 84, 84, 126, 126, 127, 138, 166, 166, 190, 190, 191, 199, 199, 199, "…", 1175, 1178, 1178, 1189, 1285, 1295, 1295, 1295], "ζ = 1/4*": [-71, -67, -52, -28, -15, 28, 30, 46, 68, 78, 82, 103, 105, 111, 127, "…", 1185, 1288, 1295, 1295, 1297], "ζ = 3/8*": [-73, -70, -69, -58, -51, -33, -21, 11, 81, 88, 91, 101, 111, 122, 138, "…", 1180, 1291, 1295, 1295, 1297], "ζ = 1/2": [-70, -70, -70, -70, -45, -45, -45, -45, 89, 89, 89, 89, 142, 142, 142, 142, 150, 150, 150, 150, 192, 192, 192, 192, 203, 203, 203, 203, 241, 241, 241, 241, 257, 257, 257, 257, 267, 267, 267, 267, 304, 304, 304, 304, 318, 318, 318, 318, 330, 330, 330, 330, 351, 351, 351, 351, 377, 377, 377, 377, "…", 1069, 1069, 1069, 1069, 1076, 1076, 1076, 1076, 1155, 1155, 1155, 1155, 1176, 1176, 1176, 1176, 1295, 1295, 1295, 1295]}, "(ζ, ζ, ζ)": {"ζ = 0": [0, 0, 0, 6, 6, 39, 39, 40, 68, 68, 69, 82, 84, 84, 84, 126, 126, 127, 138, 166, 166, 190, 190, 191, 199, 199, 199, "…", 1175, 1178, 1178, 1189, 1285, 1295, 1295, 1295], "ζ = 1/4*": [-72, -68, -68, -52, -52, -47, 44, 67, 67, 79, 90, 90, 111, 111, 141, 147, 151, 151, 157, 169, 169, 185, 185, "…", 1176, 1176, 1183, 1289, 1295, 1295, 1296], "ζ = 1/2": [-94, -94, -94, -94, 82, 82, 82, 82, 97, 97, 97, 97, 110, 110, 110, 110, 131, 131, 131, 131, 205, 205, 205, 205, 218, 218, 218, 218, 222, 222, 222, 222, 260, 260, 260, 260, 275, 275, 275, 275, 302, 302, 302, 302, 315, 315, 315, 315, 330, 330, 330, 330, 346, 346, 346, 346, 378, 378, 378, 378, "…", 1071, 1071, 1071, 1071, 1077, 1077, 1077, 1077, 1160, 1160, 1160, 1160, 1169, 1169, 1169, 1169, 1296, 1296, 1296, 1296]}}, "density_of_states": {"bin_width_cm-1": 100, "percent_of_modes": [5, 11, 15, 18, 3, 15, 1, 3, 0, 3, 10, 7, 3], "percent_imaginary": 4.4}, "mean_frequency_cm-1": null, "zero_point_energy_meV_per_atom": null, "vibrational_entropy_J_per_K_mol_atoms": null, "isochoric_heat_capacity_J_per_K_mol_atoms": null}, "ground_state": {"method": "r²SCAN", "program": "our DFT code", "energy_above_hull_meV_per_atom": 26, "magnetic_order": "none"}, "notes_on_the_results": {"notes": ["There are imaginary modes at 3 of the 4 wavevectors that were calculated. The lowest calculated mode is 94i cm⁻¹ at R. It has 93% of its kinetic energy on O. O moves furthest. So the crystal would distort at 0 K, unless zero-point motion prevents it. Heat can make such a structure stable, which harmonic phonons can't show.", "The optical frequencies at Γ are without the shift of the longitudinal modes, which takes none above the highest.", "The sums over the modes don't count as values, since they need every mode to be real. With every imaginary mode, which is 4.4% of all, taken as a real one of the same size, the sums over the zone give a mean frequency of 516 cm⁻¹, a zero-point energy of 95.9 meV per atom, and at 298 K an entropy of 16.9 and a heat capacity of 15.9 J/(K·mol of atoms). The lowest gap in the spectrum runs from 466 to 503 cm⁻¹.", "The remaining notes are on the crystal's structure and ground state.", "The crystal lies 26 meV per atom above another structure of this formula, one built by analogy with a form of TiAs₂O₇, in space group P2_1/c."]}, "run_times": {"this_property": ["Our DFT code, r²SCAN single point (40 atoms, 32 k-points): 23 s on 4 vCPUs (AMD EPYC).", "Our DFT code, r²SCAN single point, 47 runs: from 19 s (40 atoms, 32 k-points) to 56 s (80 atoms, 16 k-points) on 16 vCPUs (AMD EPYC), summing to 29 min.", "Our DFT code, r²SCAN DFPT permittivity and Born charges with their ground state (40 atoms, 3×3×3 k-mesh, further k-points of its own for the field's response): 29 s on 16 vCPUs (AMD EPYC).", "phonopy, phonon spectrum and thermal properties from given force constants (40 atoms): 9 s on 4 vCPUs (Intel Xeon).", "phonopy, phonon density of states from given force constants (40 atoms): 2 s on 4 vCPUs (Intel Xeon).", "phonopy, phonon dispersion from given force constants (40 atoms): 2 s on 4 vCPUs (Intel Xeon).", "Together these used 7.8 vCPU-hours."]}}